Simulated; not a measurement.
{"formula": "CsCu2I2Cl", "space_group": "P2_1/m", "property": "Bader charges", "method": {"name": "r²SCAN+rVV10, with Bader's analysis of the density", "program": "our DFT code", "known_error": "In our tests on over 100 crystals, our DFT code's and VASP's mean charges of an element differed by 0.01 e in the median, and by about 0.3 e at most, in perchlorates, where our DFT code's match a calculation with all the electrons."}, "notes": ["Sites are numbered by element in the order of the structure's list, and are given only where an element's atoms differ by 0.05 e or more.", "A Bader charge is not an oxidation state: in a salt it's usually smaller, and in an alloy it also counts how the atoms share the space.", "Our own script averages the atoms' charges, and gives any maximum of the density on a bond between two like atoms of a non-metal or metalloid to those atoms.", "The values leave out spin–orbit coupling.", "The remaining notes are on the crystal's structure and ground state.", "r²SCAN binds monovalent Cu in halides too weakly against divalent Cu and the metal, by 0.3 to 0.5 eV for each Cu atom in our tests against measurement. So it makes the real CuCl, CuBr and CuI unstable, and halides with less Cu too stable.", "r²SCAN+rVV10 puts Cu's and Ag's filled d levels too high, so such a compound's gap is typically 1 to 2 eV too narrow, and can close."], "values": {"mean_charges_e": {"Cs": 0.84, "Cu": 0.41, "I": -0.46, "Cl": -0.73}, "charges_of_unlike_sites_e": {"I1": -0.53, "I2": -0.39}, "mean_basin_volumes_Å3": {"Cs": 38.3, "Cu": 14.1, "I": 42.3, "Cl": 31.5}}, "structure": {"cell": {"a": 7.73, "b": 5.829, "c": 8.525, "beta": 108.05}, "sites": [["Cs", "2e", 0.1138, 0.25, 0.3192], ["Cu", "4f", 0.3863, 0.5224, 0.8541], ["I", "2e", 0.6384, 0.25, 0.4135], ["I", "2e", 0.6793, 0.25, 0.9041], ["Cl", "2e", 0.1456, 0.25, 0.7789]], "relaxed_in": "r²SCAN+rVV10", "starting_structure": "a calculated one, made by putting other elements into a structure from the Materials Project or the Crystallography Open Database and relaxing it with the learned potential PET-OMat"}, "ground_state": {"method": "r²SCAN+rVV10", "program": "our DFT code", "energy_above_hull_meV_per_atom": 7, "magnetic_order": "none"}, "run_times": {"this_property": ["Our DFT code, r²SCAN+rVV10 single point with Bader charges (12 atoms, 120 k-points): 10 s on 16 vCPUs (AMD EPYC)."]}}